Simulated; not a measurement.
{"formula": "Ca3AuSn3", "space_group": "C2/m", "property": "Mössbauer parameters", "of": {"nucleus": "197Au"}, "method": {"name": "r²SCAN", "program": "dft", "known_error": "Those of linear gold(I) were 11 to 38% too small, and those of square-planar gold(III) up to 1.9 mm/s off, most of all where the measured one is near zero."}, "notes": ["Spin–orbit coupling is left out, which can move the gradients at and beside Au and Sn. In our tests it moved some heavy elements' by next to nothing, and Bi's in Bi₂Se₃ by over half.", "The line was fitted to shifts from −1.47 to +2.45 mm/s, so one outside that range may be further off."], "values": {"sites": {"Au": {"isomer_shift_mm_per_s": null, "quadrupole_splitting_mm_per_s": 1.9, "Vzz_1e21_V_per_m2": 17.8, "asymmetry": 0.21, "Vzz_axis": "towards a neighbouring Sn"}}}, "structure": {"cell": {"a": 11.27, "b": 4.723, "c": 15.394, "beta": 109.48}, "sites": [["Ca", "4i", 0.0381, 0, 0.3838], ["Ca", "4i", 0.0965, 0, 0.9201], ["Ca", "4i", 0.2397, 0, 0.2341], ["Au", "4i", 0.2508, 0, 0.614], ["Sn", "4i", 0.3632, 0, 0.4611], ["Sn", "4i", 0.3829, 0, 0.9236], ["Sn", "4i", 0.4714, 0, 0.7664]], "relaxed_in": "r²SCAN", "starting_structure": "a calculated one from the Alexandria database"}, "ground_state": {"method": "r²SCAN", "program": "dft", "energy_above_hull_meV_per_atom": 0, "magnetic_order": "none"}, "notes_on_the_results": {"notes": ["The parameters are for atoms at rest. Velocities are for the γ ray of 77.3 keV. The splitting has the sign of eQVzz, for the ground level's tabulated quadrupole moment Q of +547 mb (Stone, IAEA, INDC(NDS)-0833, 2021).", "At Au the isomer shift comes out as +3.16 mm/s.", "By Löwdin's projections in the DFT code, Au's d orbitals hold 9.64 electrons, and dxy + dx²−y² − (dxz + dyz)/2 − dz² is −0.03, with z along the axis of Vzz. These counts move charge from anions to cations, so they compare only between sites with like neighbours, and to about 0.03 electron. A positive imbalance makes Vzz more positive, but uneven p orbitals, which aren't counted, often outweigh it.", "The isomer shift is against a source in Pt, from the density at the nucleus by a straight line that is fitted to the measured shifts of 12 sites. It misses those by nearly a fifth of their range, so the shift isn't given as a value."]}, "run_times": {"this_property": ["r²SCAN single point with electric field gradients (14 atoms, 540 k-points): 40 s on 16 vCPUs (Intel Xeon).", "r²SCAN single point with electric field gradients on a coarser k-mesh as a check (14 atoms, 288 k-points): 2.2 min on 4 vCPUs (Intel Xeon).", "r²SCAN single point (14 atoms, 288 k-points): 26 s on 16 vCPUs (AMD EPYC).", "Together these used 26 vCPU-minutes."]}}